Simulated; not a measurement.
{"formula": "CoNi3Cu", "space_group": "R3m", "property": "plasma frequency and Fermi velocity", "method": {"name": "r²SCAN", "program": "The DFT code and BoltzTraP2 26.3.1", "known_error": "In our tests on 28 metals, its plasma frequencies missed the measured ones by 13% in the median and were mostly too high, most of all in the magnets Fe and FeSn, at 1.7 and 2.6 times the measured."}, "notes": ["BoltzTraP2 interpolated the bands from 515 irreducible k-points. The sums over the Fermi surface are at 300 K, without spin–orbit coupling. The plasma frequency is Drude's, unscreened. All electrons are taken to have one mean free path λ, which isn't calculated. Correlations that make electrons heavier are left out.", "These are the figures of the magnetic order that is given, and can change much with that order.", "The remaining notes are on the crystal's structure and ground state.", "r²SCAN puts the magnetic metals Cr, Fe and Co too low in energy beside many of their compounds, so one that has been made can seem unstable, most of all where that element is among its competing phases.", "r²SCAN can give a metal moments that are too large, or that the real one lacks, and can choose the wrong order."], "caution": "The crystal's structure or ground state is in some doubt; see the notes after the results.", "values": {"plasma_frequency_eV": 6.78, "rms_fermi_velocity_1e5_m_per_s": 4.61, "resistivity_times_mean_free_path_1e-16_ohm_m2": 6.1, "lowest_plasma_frequency_eV": 5.79, "highest_plasma_frequency_eV": 7.22, "resistivity_times_mean_free_path_along_best_axis_1e-16_ohm_m2": 5.03, "resistivity_times_mean_free_path_along_worst_axis_1e-16_ohm_m2": 10.6, "spin_polarisation_of_current_percent": 41}, "structure": {"cell": {"a": 2.465, "c": 30.481}, "sites": [["Co", "3a", 0, 0, 0], ["Ni", "3a", 0, 0, 0.2014], ["Ni", "3a", 0, 0, 0.3992], ["Ni", "3a", 0, 0, 0.6008], ["Cu", "3a", 0, 0, 0.8007]], "relaxed_in": "r²SCAN", "starting_structure": "a calculated one from the Alexandria database"}, "ground_state": {"method": "r²SCAN", "program": "dft", "energy_above_hull_meV_per_atom": 32, "magnetic_order": "ferromagnetic", "kind_of_order_is_decided_in_this_method": false}, "notes_on_the_results": {"notes": ["The plasma frequency is 7.22 eV in the ab plane and 5.79 along c, with a root mean square of 6.78.", "The resistivity times λ is 5.03 × 10⁻¹⁶ Ω m² in the ab plane and 10.6 along c, with a harmonic mean of 6.10.", "The mean plasma frequency is 5.69 eV for the majority spin and 3.68 eV for the minority spin, which add in squares. In these sums the two spins have 0.15 and 0.74 states per eV and atom, with root-mean-square velocities of 9.47 and 2.74 × 10⁵ m/s. With one relaxation time, the current's spin polarisation is 41%, in favour of the majority spin.", "The remaining notes are on the crystal's structure and ground state.", "The magnetic order is undecided, since the lowest states are too close to rank with confidence."]}, "run_times": {"this_property": ["r²SCAN single point with band energies (5 atoms, 1,600 k-points, bands at 165 k-points, spin-polarised): 45 s on 4 vCPUs (AMD EPYC).", "r²SCAN single point with band energies, 2 runs (5 atoms, 1,600 k-points, spin-polarised): 21 s (bands at 320 k-points) and 27 s (bands at 515 k-points) on 16 vCPUs (AMD EPYC).", "BoltzTraP2, band interpolation and Boltzmann transport, 2 runs (5 atoms, 15 bands): 36 s (515 irreducible k-points) and 38 s (165 irreducible k-points) on 4 vCPUs (AMD EPYC).", "Together these used 21 vCPU-minutes."]}}